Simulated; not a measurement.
{"material": "amorphous SiO₂/largely crystalline HfO₂ with an oxide layer of 75% Gd and 25% Lu", "family": "dipole layers between amorphous silica and largely crystalline hafnia", "design": {"dopant": "Gd", "codopant": "Lu", "share": 25}, "added_cations_1e14_per_cm2": {"Gd": 5.44, "Lu": 1.81}, "method": "Learned potentials made this structure. NEP89 quenched the two films, and PET-MAD relaxed them, and then, with every mass set to 25 u, melted the middle of the stack at 5000 K, held it at 3200 K for 4.5 ps, cooled it to 1400 K in 9 ps and then to 100 K, and relaxed it. r²SCAN in VASP at 420 eV (PAW, Γ point, dipole correction) then relaxed it for up to 12 steps, towards 0.12 eV/Å. Atoms tagged 0 stayed where the potentials put them, and those tagged 2 moved as one body. A threshold shift is the vacuum step of a blank, which is the same stack with a layer of HfO₂, less this stack's. The learned potential is poor for open 4f shells, so it melted Y in place of Gd, and only the DFT relaxation tells the two apart. There Gd is trivalent, with its 4f electrons held in the core, so their levels are left out of the gap. Our DFT code has no PAW file of Eu, Gd or Yb with 4f in the core, so VASP calculated these cells. The undoped ones are our DFT code's.", "check_against_measurements": "This method missed its check: for six elements, differences between mean shifts were 0.32 V off, where 0.25 was allowed and predicting no change gives 0.44. That supports a large change's direction, and not its size. The other quantities are unchecked. Measured with Gd alone, in other stacks: about −0.35 V from a cap of unknown dose, though +0.11 V without the gate's silicon overlayer (Caraveo-Frescas et al., Applied Physics Letters, 2012). No measured shift was compared for Lu.", "limits": "There is no silicon channel, gate metal or fixed charge, and the layer was put at the interface by hand. The potentials have no explicit long-range electrostatics. PET-MAD's energies favour large dipoles more than r²SCAN's do, so it probably exaggerates differences between layers. The slab's free faces can set its gap. The melt's height is fixed by an assumed volume for each oxide, which the added thickness mostly repeats.", "note": "This is one small glass. Its step scatters from glass to glass by 0.6 to 1.2 V, depending on the layer, so only the mean of many is a prediction. A state's shares are of its weight inside VASP's PAW spheres, and another division would give other shares.", "zero_of_the_shifts": "The blank only adds HfO₂ to HfO₂, which should shift nothing, yet its vacuum step lies 0.26 ± 0.05 V from that of the stack with no layer, for an unknown cause. So the zero of these shifts is unsure by about that much, and those from the blank were mostly more negative than the measured ones.", "threshold_shift_of_all_cells_V": {"mean": -0.464, "standard_error": 0.085, "cells": 128, "mean_from_the_stack_with_no_layer": -0.2}, "r2SCAN": {"vacuum_step_hafnia_less_silica_eV": -0.222, "slab_gap_eV": 3.901, "highest_filled_state_shares": {"Si": 0.0, "O": 0.9, "Hf": 0.03, "Gd": 0.06, "Lu": 0.01}, "lowest_empty_state_shares": {"Si": 0.32, "O": 0.48, "Hf": 0.11, "Gd": 0.07, "Lu": 0.02}, "threshold_shift_V": -1.258, "largest_force_left_eV_per_angstrom": 0.113, "dopants": {"Gd": {"effective_coordination_number": 5.55, "oxygen_bond_angstrom": 2.322, "share_of_its_oxygens_on_Si": 0.46, "share_of_its_oxygens_on_Hf": 0.54}, "Lu": {"effective_coordination_number": 4.85, "oxygen_bond_angstrom": 2.159, "share_of_its_oxygens_on_Si": 0.62, "share_of_its_oxygens_on_Hf": 0.38}}, "Si_O_Si_bridges": 42, "oxygens_on_one_Si": 12, "O_O_bonds": 0}, "structure_from_the_learned_potentials": {"cell_angstrom": [10.5, 10.5, 29.0], "elements": "Si O Si O O O O O O Si O O Si O O O Si O O O Si O O O Si O O O O O Si O Si Si Si Si Si Si O O O O O Si Si O O O Si O O Si O Si Si O O Si O Si O O O O Si O O O O O Si O O Hf O O O O O O O O Hf Hf O Hf O O Hf O O O O O O O O O Hf Hf Hf Hf Hf Hf Hf O Hf O O O O O Hf Hf Hf Hf O O O Hf O O O Hf O O O Hf O O O O O Hf Hf O O O O Hf O Hf O O O O O Gd O Gd O Lu Gd O O O Gd O O Gd O Lu Gd O", "tags": "00101001100001000111111100000101000011100011011011010110011001000110111021122122111211212121211222121211122111121121221122221122221212211212122111111111111111111111", "positions_angstrom": [[4.132, 8.754, 5.988], [2.688, 8.373, 5.286], [0.148, 10.491, 12.678], [7.721, 10.191, 6.349], [6.231, 6.242, 10.799], [3.812, 10.216, 6.596], [1.936, 1.716, 6.106], [4.08, 2.074, 10.454], [2.176, 8.412, 12.479], [5.612, 3.394, 6.7], [0.353, 2.418, 8.196], [10.269, 0.332, 6.702], [8.254, 7.881, 8.523], [9.432, 2.97, 10.37], [8.756, 3.938, 7.958], [3.432, 5.638, 8.406], [9.342, 2.672, 8.79], [2.693, 10.006, 10.246], [1.41, 7.514, 10.078], [6.505, 3.05, 10.704], [1.707, 8.86, 10.982], [4.352, 4.535, 10.518], [8.117, 3.091, 12.718], [1.554, 5.264, 17.169], [0.407, 1.832, 6.658], [3.043, 1.366, 8.376], [9.001, 9.326, 8.506], [4.945, 4.82, 6.276], [0.233, 7.231, 5.608], [0.401, 9.773, 11.225], [9.237, 6.753, 6.046], [3.769, 7.122, 10.225], [8.638, 3.799, 6.332], [2.546, 6.866, 9.031], [3.883, 5.871, 6.851], [1.753, 7.31, 6.133], [0.535, 4.141, 16.624], [6.717, 2.421, 12.191], [5.185, 10.435, 9.796], [9.83, 2.774, 5.831], [2.514, 5.866, 5.956], [5.71, 3.415, 8.304], [0.281, 3.641, 12.598], [1.258, 4.279, 13.795], [7.04, 8.724, 6.13], [6.842, 0.797, 11.857], [1.417, 0.609, 13.482], [8.46, 1.379, 8.312], [5.146, 3.285, 9.884], [9.677, 1.216, 12.31], [4.424, 7.41, 6.876], [7.249, 7.362, 11.356], [5.634, 8.903, 5.326], [4.658, 6.022, 11.081], [9.568, 2.781, 11.981], [9.16, 6.843, 7.669], [8.917, 5.226, 5.618], [3.691, 0.647, 9.688], [8.205, 7.529, 10.07], [3.354, 1.25, 6.807], [6.888, 8.104, 7.652], [9.461, 4.565, 16.475], [7.098, 3.296, 6.035], [4.581, 2.198, 6.296], [8.854, 0.055, 7.462], [4.48, 10.322, 12.407], [6.313, 8.767, 11.625], [1.863, 7.658, 7.753], [5.5, 2.754, 13.19], [4.487, 6.211, 12.692], [5.702, 10.255, 11.343], [8.114, 7.74, 5.383], [9.14, 1.417, 23.66], [7.16, 10.034, 19.357], [7.953, 5.031, 20.014], [6.331, 1.414, 23.71], [9.141, 4.919, 23.657], [7.701, 8.078, 20.023], [1.401, 3.166, 21.898], [3.896, 8.415, 23.661], [5.35, 0.983, 18.849], [4.224, 5.639, 16.278], [4.551, 7.702, 16.45], [10.435, 10.164, 23.286], [4.181, 9.488, 17.295], [5.557, 2.94, 18.335], [3.891, 1.422, 23.656], [8.549, 7.998, 15.562], [7.769, 1.416, 22.187], [5.414, 8.928, 19.663], [3.932, 6.665, 21.701], [5.688, 2.678, 16.369], [9.147, 8.417, 23.66], [7.81, 1.352, 20.108], [9.914, 9.372, 13.579], [3.888, 4.919, 23.661], [6.33, 4.915, 23.711], [3.926, 3.172, 21.701], [5.907, 6.9, 19.413], [5.185, 6.666, 23.286], [9.318, 9.544, 16.852], [2.52, 4.917, 22.185], [8.949, 2.999, 19.578], [9.506, 6.21, 19.679], [3.353, 5.27, 18.168], [6.651, 3.166, 21.897], [10.438, 6.666, 23.282], [3.096, 7.882, 15.047], [0.794, 2.814, 17.555], [0.048, 1.762, 19.825], [3.508, 1.102, 15.19], [9.177, 3.165, 21.703], [8.091, 6.237, 16.389], [1.727, 3.011, 19.386], [7.768, 4.916, 22.186], [3.736, 10.071, 19.207], [9.18, 10.164, 21.702], [1.082, 4.916, 23.708], [5.638, 8.648, 14.937], [0.746, 10.336, 19.708], [1.081, 1.415, 23.714], [6.338, 8.417, 23.712], [6.655, 10.165, 21.894], [5.181, 3.166, 23.284], [7.214, 0.695, 14.848], [9.578, 9.673, 18.85], [6.656, 6.667, 21.9], [5.188, 10.164, 23.285], [1.404, 10.166, 21.898], [3.931, 10.163, 21.704], [10.425, 4.464, 19.501], [9.181, 6.667, 21.7], [7.658, 3.004, 18.042], [2.524, 8.417, 22.187], [2.517, 1.416, 22.187], [2.585, 1.28, 20.128], [2.453, 4.823, 19.984], [1.407, 6.668, 21.892], [2.254, 8.883, 20.031], [10.431, 3.165, 23.287], [6.502, 6.973, 17.48], [7.773, 8.416, 22.188], [1.088, 8.414, 23.71], [4.063, 7.123, 18.481], [7.047, 4.887, 15.306], [1.852, 0.144, 18.105], [5.33, 4.895, 19.037], [8.001, 2.591, 15.832], [0.857, 3.407, 15.163], [1.392, 0.877, 16.056], [7.287, 9.988, 17.432], [4.164, 8.269, 13.288], [5.0, 4.47, 14.626], [3.477, 3.178, 18.186], [0.628, 9.204, 16.062], [9.287, 6.909, 17.918], [7.701, 9.191, 13.889], [0.931, 5.818, 14.056], [7.915, 7.25, 12.767], [3.36, 1.672, 13.178], [2.812, 3.821, 13.564], [1.02, 7.892, 14.395], [5.425, 0.399, 16.064], [9.593, 0.937, 16.304]]}, "structure_after_r2SCAN": {"cell_angstrom": [10.5, 10.5, 29.0], "elements": "Si O Si O O O O O O Si O O Si O O O Si O O O Si O O O Si O O O O O Si O Si Si Si Si Si Si O O O O O Si Si O O O Si O O Si O Si Si O O Si O Si O O O O Si O O O O O Si O O Hf O O O O O O O O Hf Hf O Hf O O Hf O O O O O O O O O Hf Hf Hf Hf Hf Hf Hf O Hf O O O O O Hf Hf Hf Hf O O O Hf O O O Hf O O O Hf O O O O O Hf Hf O O O O Hf O Hf O O O O O Gd O Gd O Lu Gd O O O Gd O O Gd O Lu Gd O", "tags": "00101001100001000111111100000101000011100011011011010110011001000110111021122122111211212121211222121211122111121121221122221122221212211212122111111111111111111111", "positions_angstrom": [[4.132, 8.754, 5.988], [2.688, 8.373, 5.286], [0.13, 10.485, 12.516], [7.721, 10.191, 6.349], [6.222, 6.184, 10.675], [3.812, 10.216, 6.596], [1.936, 1.716, 6.106], [4.124, 2.013, 10.428], [2.148, 8.445, 12.389], [5.612, 3.394, 6.7], [0.353, 2.418, 8.196], [10.269, 0.332, 6.702], [8.254, 7.881, 8.523], [9.397, 3.012, 10.343], [8.756, 3.938, 7.958], [3.432, 5.638, 8.406], [9.342, 2.672, 8.79], [2.723, 9.928, 10.132], [1.392, 7.466, 10.055], [6.532, 3.029, 10.672], [1.683, 8.854, 10.892], [4.33, 4.492, 10.497], [8.109, 3.049, 12.712], [1.539, 5.301, 17.0], [0.407, 1.832, 6.658], [3.043, 1.366, 8.376], [9.001, 9.326, 8.506], [4.945, 4.82, 6.276], [0.233, 7.231, 5.608], [0.397, 9.809, 11.044], [9.237, 6.753, 6.046], [3.771, 7.121, 10.206], [8.638, 3.799, 6.332], [2.546, 6.866, 9.031], [3.883, 5.871, 6.851], [1.753, 7.31, 6.133], [0.512, 4.192, 16.444], [6.73, 2.348, 12.145], [5.215, 10.392, 9.666], [9.83, 2.774, 5.831], [2.514, 5.866, 5.956], [5.71, 3.415, 8.304], [0.262, 3.673, 12.488], [1.274, 4.335, 13.636], [7.04, 8.724, 6.13], [6.872, 0.741, 11.731], [1.399, 0.612, 13.296], [8.46, 1.379, 8.312], [5.162, 3.258, 9.875], [9.652, 1.216, 12.189], [4.424, 7.41, 6.876], [7.244, 7.269, 11.293], [5.634, 8.903, 5.326], [4.659, 5.99, 11.021], [9.55, 2.791, 11.938], [9.16, 6.843, 7.669], [8.917, 5.226, 5.618], [3.719, 0.596, 9.64], [8.239, 7.467, 10.047], [3.354, 1.25, 6.807], [6.888, 8.104, 7.652], [9.454, 4.625, 16.235], [7.098, 3.296, 6.035], [4.581, 2.198, 6.296], [8.854, 0.055, 7.462], [4.497, 10.271, 12.251], [6.345, 8.712, 11.48], [1.863, 7.658, 7.753], [5.487, 2.69, 13.09], [4.518, 6.22, 12.621], [5.736, 10.196, 11.214], [8.114, 7.74, 5.383], [9.124, 1.448, 23.381], [7.146, 10.062, 19.134], [7.943, 5.058, 19.759], [6.315, 1.445, 23.432], [9.125, 4.95, 23.379], [7.693, 8.114, 19.77], [1.385, 3.196, 21.62], [3.88, 8.446, 23.382], [5.319, 1.031, 18.562], [4.193, 5.687, 16.104], [4.54, 7.734, 16.28], [10.419, 10.194, 23.008], [4.153, 9.504, 17.096], [5.541, 3.004, 18.115], [3.875, 1.452, 23.377], [8.54, 8.06, 15.377], [7.753, 1.447, 21.909], [5.409, 8.971, 19.42], [3.916, 6.695, 21.423], [5.652, 2.773, 16.158], [9.131, 8.448, 23.382], [7.791, 1.39, 19.844], [9.914, 9.338, 13.384], [3.872, 4.95, 23.383], [6.314, 4.946, 23.433], [3.91, 3.203, 21.423], [5.898, 6.942, 19.198], [5.169, 6.696, 23.008], [9.285, 9.606, 16.646], [2.504, 4.948, 21.907], [8.956, 3.014, 19.315], [9.496, 6.221, 19.436], [3.342, 5.316, 17.977], [6.635, 3.197, 21.619], [10.422, 6.697, 23.004], [3.068, 7.917, 14.891], [0.715, 2.855, 17.374], [0.039, 1.779, 19.594], [3.488, 1.145, 14.991], [9.161, 3.195, 21.425], [8.08, 6.303, 16.174], [1.708, 3.051, 19.168], [7.752, 4.947, 21.908], [3.725, 10.117, 18.99], [9.164, 10.195, 21.424], [1.066, 4.947, 23.43], [5.614, 8.637, 14.751], [0.74, 10.374, 19.471], [1.065, 1.446, 23.436], [6.322, 8.448, 23.434], [6.639, 10.196, 21.616], [5.165, 3.197, 23.006], [7.171, 0.746, 14.611], [9.58, 9.714, 18.619], [6.64, 6.698, 21.622], [5.172, 10.195, 23.007], [1.388, 10.197, 21.62], [3.915, 10.193, 21.425], [10.411, 4.486, 19.274], [9.165, 6.698, 21.422], [7.625, 3.05, 17.815], [2.508, 8.448, 21.908], [2.501, 1.447, 21.909], [2.57, 1.314, 19.877], [2.429, 4.859, 19.758], [1.391, 6.698, 21.614], [2.251, 8.916, 19.782], [10.415, 3.195, 23.008], [6.49, 7.013, 17.262], [7.757, 8.447, 21.91], [1.072, 8.445, 23.431], [4.067, 7.151, 18.283], [7.043, 4.948, 15.102], [1.853, 0.186, 17.888], [5.315, 4.937, 18.817], [7.977, 2.684, 15.583], [0.908, 3.459, 15.002], [1.368, 0.941, 15.865], [7.275, 10.013, 17.219], [4.145, 8.27, 13.163], [4.982, 4.513, 14.463], [3.45, 3.232, 17.976], [0.592, 9.254, 15.885], [9.275, 6.923, 17.683], [7.661, 9.227, 13.703], [0.938, 5.871, 13.889], [7.861, 7.141, 12.718], [3.328, 1.701, 12.977], [2.807, 3.88, 13.336], [1.018, 7.931, 14.283], [5.402, 0.466, 15.91], [9.553, 0.983, 16.089]]}, "run_times": ["melt and quench of 2 cells with the learned potential PET-MAD, 64 runs (164 atoms): 1,991 to 5,593 s each on 4 vCPUs (AMD EPYC, Intel Xeon).", "r²SCAN relaxation in VASP, 128 runs (164 atoms): 2,190 to 6,919 s each on 16 vCPUs (AMD EPYC, Intel Xeon).", "a step, with no result as it stopped with an error, 8 runs: 3,705 to 4,633 s each on 16 vCPUs (AMD EPYC, Intel Xeon)."]}